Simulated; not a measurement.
{"formula": "Sr3NiTa2O9", "space_group": "P-3m1", "property": "band gap", "method": {"name": "HSE06, without phonons or spin–orbit coupling, but for the values that name the coupling", "program": "dft", "known_error": "In our tests on 44 magnetic insulators of 3d metals, HSE06 missed the measured gap, mostly an edge of absorption, by 0.7 eV on average, and was usually too wide."}, "notes": ["Whether the gap is direct is judged in the zone of the magnetic cell, which is twice as large as the crystal's primitive cell and folds its bands.", "Excitations within a partly filled d shell can absorb light far below this gap.", "That is with the moments along c, and is only an estimate, since a magnet's band edges may be other states in the two methods.", "The remaining notes are on the crystal's structure and ground state.", "r²SCAN+U can choose the wrong magnetic order, or give one to a crystal that really has none."], "values": {"band_gap_eV": 4.71, "gap_type": "indirect", "least_direct_gap_eV": 4.93, "band_gap_with_spin_orbit_eV": 4.62, "sizes_of_the_largest_moments_within_atomic_spheres_μB": {"Ni": 1.73}}, "structure": {"cell": {"a": 5.644, "c": 6.951}, "sites": [["Sr", "1a", 0, 0, 0], ["Sr", "2d", "1/3", "2/3", 0.3403], ["Ni", "1b", 0, 0, 0.5], ["Ta", "2d", "1/3", "2/3", 0.8214], ["O", "3e", 0.5, 0, 0], ["O", "6i", 0.169, 0.831, 0.6722]], "relaxed_in": "r²SCAN+U (U = 2.4 eV on Ni)", "starting_structure": "a calculated one, made by putting other elements into a structure from the Materials Project or the Crystallography Open Database and relaxing it with the learned potential PET-OMat"}, "ground_state": {"method": "r²SCAN+U", "program": "dft", "energy_above_hull_meV_per_atom": 0, "band_gap_eV": 3.73, "band_gap_with_spin_orbit_eV": 3.63, "magnetic_order": "antiferromagnetic"}, "notes_on_the_results": {"notes": ["The gap with spin–orbit coupling is HSE06's, less the 0.09 eV that the coupling takes from the gap in r²SCAN+U on this structure."]}, "run_times": {"this_property": ["HSE06 single point with band energies (30 atoms, 18 k-points, bands at 7 k-points, spin-polarised): 91 s on 16 vCPUs (AMD EPYC)."]}}